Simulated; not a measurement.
{"material": "amorphous Si₆₅H₂₂N₇C₆ at 2.010 g/cm³", "family": "covalent amorphous films", "design": {"base": "Si", "second": "N", "second_percent": 7, "third": "C", "third_percent": 6, "fourth": "H", "fourth_percent": 22, "packing": 87}, "nominal_atomic_percent": {"C": 6.0, "H": 22.0, "N": 7.0, "Si": 65.0}, "method": "One cell of this glass, which learned potentials quenched from the melt and DFT then relaxed. One cell's values scatter about the glass's. Springs hindered gas molecules from forming while it was hot, and where there is Si they also hinder any O from bonding to C or H. The density is an input. So fast a quench leaves far more dangling bonds than a real film has, and the composition may really crystallise or unmix. VASP then calculated the cells in r²SCAN+rVV10 at one k-point, without spin. A cell counts as relaxed if no force is over 0.15 eV/Å. A learned potential proposes how the ions follow a strain or a field, and directions in which it slides are pinned. That can leave one cell's modulus a fifth too high. The moduli are Voigt's averages, an upper bound. Neighbours are counted within 0.4 Å of the sum of their covalent radii but not across four-membered rings, and their means are over the atoms other than hydrogen. The mean bond length averages each kind of bond's median, and leaves out bonds to hydrogen. The formation energy is from the elements' crystals and molecules, whose runs had their own cutoff and k-meshes, with no correction. The electrons' responses are plain r²SCAN's. The spectrum is of independent electrons on a finer mesh, with the empty bands raised by HSE06's shift. The index is at 633 nm, from ε∞ in a finite field, with that spectrum's dispersion. A defect's absorption can pull a cell's index below √ε∞.", "check_against_measurements": {"summary": "Against measurements on deposited films, at their measured densities, this method's mean error, and its root-mean-square error in a change, were: Young's modulus 15% high and 31% (9 cases, and 4 with no value); index 31% high and 76% (10 cases, and 7 with no value); dielectric constant κ 4% low and 23% (13 cases, and 1 with no value). Over amorphous materials of all sorts, they were 1% high and 2% for 50 bond lengths, and 1% high and 13% for 53 coordination numbers. The index did no better than predicting no change. No formation energy or thermal conductivity was compared.", "properties": {"Young's modulus": {"bar": "missed, with an error in a change of 31%, against a bar of 22% and 143% for predicting no change", "least_change_taken_as_resolved": "37%"}, "dielectric constant κ": {"bar": "missed, with an error in a change of 23%, against a bar of 15% and 40% for predicting no change", "least_change_taken_as_resolved": "27%"}, "mean bond length": {"bar": "missed, with an error in a change of 2.7% among films, against a bar of 2% and 22% for predicting no change", "least_change_taken_as_resolved": "4%"}, "mean coordination number": {"bar": "missed, with an error in a change of 13% (15% among films), against a bar of 10% and 69% for predicting no change", "least_change_taken_as_resolved": "17%"}}, "failed": {"refractive index": "an error in a change of 76%, against a bar of 3.5% and 18% for predicting no change"}}, "caution": "Some of these results are doubtful; see the notes after them.", "atoms_in_the_cell": {"C": 7, "H": 26, "N": 8, "Si": 76}, "density_g_per_cm3": 2.01, "youngs_modulus_gpa": 75.942, "mean_coordination": 3.846, "mean_bond_length_angstrom": 2.227, "formation_energy_ev_per_atom": 0.079, "pressure_gpa": -0.241, "bulk_modulus_gpa": 48.206, "shear_modulus_gpa": 30.685, "failures": [], "structure_from_the_learned_potential": {"cubic_cell_side_angstrom": 12.487, "positions_angstrom": {"C": [[9.44, 0.164, 3.622], [9.292, 7.459, 8.719], [8.371, 3.622, 10.151], [7.726, 7.818, 2.007], [9.2, 6.6, 7.563], [4.336, 6.875, 11.988], [7.471, 10.839, 2.255]], "H": [[5.559, 5.373, 9.613], [8.716, 9.214, 12.461], [10.135, 7.031, 3.061], [8.691, 2.716, 9.638], [8.126, 7.804, 0.996], [6.469, 10.955, 11.909], [7.744, 3.355, 11.0], [9.261, 5.54, 7.813], [4.111, 7.17, 2.1], [8.989, 0.566, 2.702], [7.834, 0.105, 11.098], [8.503, 3.003, 0.932], [4.221, 5.862, 12.372], [7.803, 4.242, 9.458], [7.193, 6.876, 2.167], [11.228, 5.786, 0.125], [10.835, 8.517, 1.113], [8.145, 3.181, 7.099], [7.257, 0.572, 0.764], [3.525, 8.911, 3.052], [9.113, 6.861, 9.621], [5.206, 4.052, 12.16], [8.139, 10.774, 1.38], [5.818, 6.242, 7.716], [5.348, 6.959, 11.582], [9.255, 4.155, 10.504]], "N": [[5.959, 8.958, 3.928], [5.361, 9.222, 1.035], [2.975, 5.42, 9.955], [9.755, 9.606, 3.192], [7.945, 10.562, 5.185], [6.382, 8.549, 6.663], [4.969, 11.945, 1.247], [8.369, 7.834, 4.835]], "Si": [[11.112, 0.189, 11.725], [6.538, 9.216, 2.288], [0.482, 6.226, 2.66], [2.547, 1.939, 11.493], [12.39, 11.3, 10.294], [4.269, 9.231, 4.296], [0.76, 3.692, 11.683], [5.172, 10.678, 0.078], [2.21, 9.314, 0.349], [2.342, 2.732, 8.519], [2.5, 5.571, 5.581], [7.161, 9.01, 5.215], [9.472, 6.892, 5.797], [11.559, 4.444, 3.582], [1.434, 4.601, 9.643], [5.904, 11.846, 7.901], [5.176, 3.536, 1.074], [11.394, 2.467, 12.302], [5.492, 7.043, 6.518], [7.352, 3.178, 1.875], [7.705, 4.731, 3.558], [0.221, 5.794, 0.351], [9.166, 11.237, 8.348], [4.095, 8.062, 0.903], [12.288, 9.15, 7.286], [9.111, 11.959, 10.671], [0.492, 6.393, 8.479], [11.15, 9.542, 2.156], [11.214, 7.874, 8.92], [3.538, 11.424, 4.507], [1.595, 11.141, 1.691], [9.331, 2.891, 6.227], [3.812, 2.178, 5.852], [1.649, 2.87, 2.629], [1.988, 8.313, 7.833], [11.481, 11.171, 8.116], [0.961, 7.73, 11.699], [1.701, 2.031, 4.783], [11.807, 2.598, 2.134], [3.091, 7.031, 10.601], [3.378, 10.437, 11.054], [5.177, 3.194, 4.293], [6.07, 9.466, 8.164], [2.3, 4.99, 3.334], [0.234, 8.478, 3.554], [6.734, 1.646, 3.516], [11.7, 7.733, 5.511], [8.72, 10.915, 3.645], [4.25, 2.259, 9.885], [3.968, 12.458, 6.636], [3.815, 8.887, 9.284], [0.016, 3.531, 5.588], [5.878, 5.475, 4.643], [11.362, 2.576, 7.363], [8.475, 1.082, 5.004], [8.341, 9.109, 9.115], [3.346, 7.72, 5.955], [0.342, 0.047, 4.795], [2.052, 12.287, 10.342], [9.311, 9.673, 11.188], [11.233, 0.532, 3.178], [4.352, 4.531, 9.349], [4.519, 4.975, 2.803], [2.03, 0.471, 8.024], [9.601, 4.76, 4.798], [3.314, 2.036, 1.253], [1.393, 10.579, 3.971], [3.568, 12.393, 2.173], [9.059, 8.021, 3.261], [6.515, 12.399, 1.885], [0.317, 5.777, 6.269], [12.348, 0.47, 7.021], [3.607, 4.105, 7.112], [7.776, 11.81, 6.441], [11.657, 9.09, 10.85], [11.792, 11.664, 1.322]]}}, "structure_relaxed_by_dft": {"cubic_cell_side_angstrom": 12.487, "positions_angstrom": {"C": [[9.445, 0.161, 3.621], [9.144, 7.506, 8.781], [8.381, 3.706, 10.183], [7.718, 7.788, 2.028], [9.484, 6.747, 7.643], [4.211, 6.784, 12.044], [7.461, 10.817, 2.241]], "H": [[5.564, 5.411, 9.571], [8.698, 9.24, 0.017], [10.145, 7.022, 3.087], [8.71, 2.773, 9.722], [8.132, 7.764, 1.017], [6.474, 10.887, 11.871], [7.63, 3.493, 10.946], [9.782, 5.715, 7.877], [4.033, 7.21, 2.158], [8.996, 0.563, 2.695], [7.827, 0.135, 11.105], [8.558, 3.048, 0.965], [3.955, 5.807, 12.476], [7.939, 4.344, 9.415], [7.166, 6.854, 2.199], [11.205, 5.752, 0.123], [10.851, 8.587, 1.051], [8.113, 3.186, 7.072], [7.283, 0.555, 0.736], [3.484, 8.89, 3.113], [9.082, 6.894, 9.694], [5.246, 4.029, 12.11], [8.121, 10.72, 1.359], [5.954, 6.205, 7.684], [5.248, 6.709, 11.689], [9.243, 4.201, 10.638]], "N": [[5.958, 8.917, 3.931], [5.328, 9.191, 1.032], [2.976, 5.415, 9.862], [9.762, 9.6, 3.201], [7.922, 10.578, 5.167], [6.364, 8.579, 6.68], [4.977, 11.923, 1.215], [8.387, 7.855, 4.882]], "Si": [[11.111, 0.137, 11.719], [6.525, 9.191, 2.279], [0.506, 6.241, 2.641], [2.534, 1.881, 11.55], [12.374, 11.263, 10.261], [4.275, 9.221, 4.326], [0.807, 3.739, 11.675], [5.171, 10.642, 0.057], [2.166, 9.3, 0.324], [2.299, 2.737, 8.461], [2.529, 5.558, 5.576], [7.148, 9.027, 5.226], [9.571, 6.971, 5.786], [11.561, 4.452, 3.617], [1.437, 4.561, 9.603], [5.869, 11.879, 7.831], [5.21, 3.553, 1.043], [11.6, 2.367, 12.308], [5.513, 7.036, 6.542], [7.392, 3.2, 1.887], [7.688, 4.679, 3.656], [0.202, 5.796, 0.35], [9.12, 11.24, 8.343], [4.041, 8.036, 0.918], [12.298, 9.2, 7.237], [9.094, 11.977, 10.67], [0.521, 6.374, 8.485], [11.156, 9.554, 2.156], [11.245, 7.853, 8.818], [3.549, 11.41, 4.498], [1.588, 11.12, 1.679], [9.334, 2.877, 6.248], [3.842, 2.187, 5.784], [1.636, 2.855, 2.647], [1.96, 8.32, 7.83], [11.432, 11.172, 8.098], [0.93, 7.705, 11.639], [1.692, 2.014, 4.791], [11.789, 2.603, 2.167], [3.08, 7.001, 10.573], [3.354, 10.42, 11.05], [5.207, 3.172, 4.226], [5.989, 9.517, 8.162], [2.297, 4.979, 3.333], [0.26, 8.477, 3.507], [6.76, 1.623, 3.475], [11.789, 7.735, 5.483], [8.714, 10.917, 3.624], [4.161, 2.307, 9.902], [3.931, 12.477, 6.602], [3.786, 8.881, 9.28], [12.476, 3.505, 5.616], [5.857, 5.579, 4.569], [11.352, 2.587, 7.454], [8.476, 1.104, 4.991], [8.237, 9.165, 9.152], [3.356, 7.695, 5.981], [0.348, 0.011, 4.795], [2.035, 12.268, 10.311], [9.254, 9.688, 11.208], [11.245, 0.533, 3.19], [4.385, 4.54, 9.286], [4.503, 4.938, 2.782], [1.977, 0.486, 7.988], [9.616, 4.782, 4.863], [3.335, 2.027, 1.284], [1.414, 10.551, 3.962], [3.578, 12.359, 2.156], [9.058, 8.013, 3.273], [6.53, 12.38, 1.845], [0.356, 5.749, 6.271], [12.287, 0.465, 6.994], [3.647, 4.079, 7.076], [7.767, 11.832, 6.425], [11.588, 9.079, 10.836], [11.804, 11.677, 1.326]]}}, "notes_on_the_results": {"known_limit": "A later test found that the cells of amorphous Si₆₅H₂₂N₇C₆ at 2.010 g/cm³ (a packing of 87) have partly unmixed. On average, Si is 89% of the atoms in a cell's richer half and 44% in the other, where a random mix would give about 72% and 58%. The means over the cells may therefore depend on their size, and needn't be a uniform film's. "}, "run_times": ["melt and quenches on learned NEPs in LAMMPS, and an anneal on PET-MAD-S 1.6, 6 runs (117 to 118 atoms): 4,382 to 6,658 s each on 4 vCPUs (AMD EPYC, Intel Xeon).", "r²SCAN+rVV10 relaxation in VASP, 6 runs (117 to 118 atoms): 613 to 1,630 s each on 16 vCPUs (AMD EPYC, Intel Xeon).", "r²SCAN response to a field in VASP, 3 runs (117 to 118 atoms): 2,498 to 3,661 s each on 16 vCPUs (AMD EPYC).", "r²SCAN+rVV10 force constants in VASP, 3 runs (117 to 118 atoms): 713 to 2,418 s each on 16 vCPUs (AMD EPYC, Intel Xeon).", "r²SCAN+rVV10 elastic constants in VASP, 6 runs (117 to 118 atoms): 909 to 3,397 s each on 16 vCPUs (AMD EPYC, Intel Xeon).", "HSE06 levels in VASP, 4 runs (117 to 118 atoms): 124 to 178 s each on 16 vCPUs (AMD EPYC, Intel Xeon).", "r²SCAN optical spectrum in VASP, 4 runs (117 to 118 atoms): 571 to 1,018 s each on 16 vCPUs (AMD EPYC).", "r²SCAN response to a field in VASP, with no result: 3,654 s on 16 vCPUs (Intel Xeon)."]}